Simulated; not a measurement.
{"material": "amorphous In₈₆Zn₁₄ oxide", "nominal_atomic_percent": {"In": 35.39, "O": 58.85, "Zn": 5.76}, "how_its_cells_were_made": "The learned potential PET-MAD-S 1.6 cooled 6 melts of about 102 atoms (starting temperature 3200 to 3400 K) at 71 to 640 K/ps, with its pressure corrected to DFT's, to 45% of their starting temperature, and then to 300 K in a few ps. VASP, in r²SCAN+rVV10 without spin, then relaxed each glass's atoms and volume at 0 K. Springs kept the hot anions from pairing. So fast a quench leaves more disorder than a real glass has, and the composition may really crystallise or unmix.", "cell": "Number 4 of 6. One cell's values scatter about the glass's.", "atoms_in_the_cell": {"In": 36, "O": 60, "Zn": 6}, "structure": {"method": "A learned potential's quench, last relaxed in r²SCAN+rVV10 by our DFT code.", "cubic_cell_side_angstrom": 11.036, "positions_angstrom": {"In": [[7.36, 5.91, 1.87], [1.66, 0.55, 4.73], [7.74, 2.72, 1.48], [9.17, 4.15, 4.38], [10.84, 8.69, 5.68], [1.89, 4.78, 10.65], [0.28, 6.72, 2.8], [1.84, 2.98, 7.74], [3.48, 5.97, 2.23], [1.82, 4.51, 4.8], [10.2, 1.69, 6.25], [6.34, 9.12, 5.01], [4.9, 8.16, 7.5], [10.03, 8.27, 8.9], [7.27, 6.43, 7.17], [10.16, 5.07, 7.47], [9.5, 10.91, 0.02], [5.65, 8.4, 1.96], [3.64, 2.43, 2.91], [1.55, 8.04, 0.13], [5.66, 5.15, 4.5], [4.73, 6.67, 10.35], [0.38, 2.98, 2.12], [9.5, 5.51, 10.69], [2.04, 1.14, 11.02], [8.87, 0.55, 3.58], [4.66, 3.07, 10.75], [1.91, 6.34, 7.86], [3.09, 8.21, 4.92], [4.2, 10.12, 10.38], [8.05, 10.5, 7.47], [0.94, 10.76, 8.33], [4.32, 0.45, 7.6], [4.66, 4.1, 7.67], [6.45, 1.8, 5.56], [7.7, 2.44, 8.86]], "O": [[0.91, 1.7, 9.3], [3.19, 3.76, 9.3], [2.74, 4.75, 6.66], [1.7, 2.57, 3.92], [5.5, 6.37, 2.78], [3.04, 7.65, 6.86], [4.16, 5.02, 0.43], [6.03, 3.87, 6.09], [8.37, 9.75, 9.6], [7.2, 8.61, 7.07], [1.61, 9.57, 5.28], [10.97, 4.0, 0.27], [10.04, 7.72, 4.14], [3.72, 2.26, 6.94], [5.78, 6.97, 5.64], [6.58, 7.26, 0.38], [7.37, 4.45, 3.38], [0.18, 1.05, 0.99], [9.48, 2.6, 2.78], [8.65, 1.76, 10.68], [2.41, 0.29, 2.81], [0.07, 9.8, 9.98], [0.82, 4.71, 8.7], [5.4, 6.14, 8.31], [8.68, 5.41, 6.08], [9.21, 3.97, 8.99], [8.47, 2.35, 5.25], [9.18, 1.2, 7.97], [2.66, 6.83, 9.74], [7.27, 8.64, 3.21], [3.79, 4.39, 3.71], [0.08, 3.63, 6.2], [7.58, 10.86, 5.26], [8.45, 6.8, 8.98], [10.57, 0.27, 4.68], [1.59, 6.0, 1.29], [2.16, 6.55, 4.02], [1.15, 8.61, 2.14], [11.03, 7.09, 7.22], [4.78, 9.87, 6.28], [5.44, 2.5, 1.55], [4.01, 1.15, 10.08], [4.44, 9.01, 3.64], [9.66, 10.14, 1.98], [7.53, 0.77, 2.1], [5.09, 10.27, 1.23], [10.93, 7.01, 10.28], [6.43, 0.97, 7.61], [10.21, 9.76, 7.32], [3.77, 7.81, 1.02], [5.34, 8.66, 9.48], [1.19, 1.1, 6.73], [2.97, 10.2, 8.51], [2.37, 10.09, 0.3], [0.02, 4.75, 3.55], [5.99, 3.44, 9.19], [2.43, 2.89, 1.12], [7.82, 4.49, 0.44], [9.33, 6.67, 1.65], [5.04, 1.33, 4.09]], "Zn": [[7.27, 8.24, 9.92], [3.17, 9.65, 2.17], [10.37, 2.65, 10.0], [0.59, 10.46, 2.08], [9.05, 8.44, 2.6], [5.67, 0.61, 2.38]]}}, "density": {"method": "The volume that VASP's r²SCAN+rVV10 gave after the learned potential's quench.", "known_error": "It was 4% from the measured density (root mean square) in 45 oxide glasses and dense films.", "g_per_cm3": 6.78}, "thermal_conductivity": {"method": "Calculated by the harmonic theory of Allen and Feldman, in r²SCAN+rVV10 without spin, by our plane-wave PAW DFT code. That relaxed the cell's atoms again at its volume, to 0.003 eV/Å, and found its force constants by perturbation theory, at 500 eV and Γ. They were interpolated to 4×4×4 wavevectors, with the long-ranged forces of the Born charges. A mode's diffusivity sums its couplings to the others by the heat flux, and we gave that sum's delta function a Gaussian's standard deviation of 0.94 meV, which is four spacings of the lower half of the modes. The modes have Bose–Einstein statistics, and the structure is frozen at every temperature. Anharmonicity, the long free paths of sound waves, any electrons' heat and a film's interfaces are left out.", "known_error": "It usually reads low, and it failed its check on films. For about 55 bulk oxide glasses at room temperature, it gave a median 0.8 of the measured value, and 0.65 to 1.1 for eight in ten. About a quarter of those were measured as diffusivities, which we multiplied by our own heat capacities. For 19 oxide and nitride films the median was 0.8 too, but that range was 0.5 to 1.6, and it predicted the changes between one laboratory's films no better than assuming none. In–Zn and In–Ga–Zn oxides read 0.45 to 0.75, and no oxide of Hf or Zr could be checked. Other temperatures are nearly unchecked, and the cold values can be much lower still, as Si₃N₄'s was at 100 K.", "cautions": ["Some of these results are doubtful; see the notes after them."], "at_300_k_w_per_m_k": 0.807, "along_x_y_and_z_at_300_k_w_per_m_k": [0.776, 0.821, 0.824], "by_temperature_w_per_m_k": {"100 K": 0.467, "150 K": 0.608, "200 K": 0.702, "250 K": 0.765, "300 K": 0.807, "400 K": 0.857, "500 K": 0.884, "600 K": 0.899}, "notes_on_the_results": {"cautions": ["In this cell, the Bragg reflections are near or over our limit for a glass, so there may be some crystalline order."]}}, "dielectric_response": {"method": "Perturbation theory in r²SCAN+rVV10 by our DFT code, on a shifted 2×2×2 mesh, with the ions' part from the harmonic modes at Γ. One soft mode can dominate that part in a cell.", "known_error": "These weren't themselves checked against measurements. In 356 oxide cells both constants were a median 2% above those of a method in VASP, whose static constant erred by about 25% against measured oxides. That one was 1.6 to 1.8 times too high for five of nine films with much La or Zr, and only 0.4 to 0.6 of the four highest measured constants, those of Nb₂O₅, SrTa₂O₆, LaLuO₃ and a bismuth borate.", "electronic_dielectric_constant": 4.61, "static_dielectric_constant": 17.5, "mean_born_charges_e": {"In": 3.25, "O": -2.17, "Zn": 2.15}}, "notes_on_the_results": {"remarks": ["3 of the 6 melts showed Bragg peaks at first, and ended amorphous only when cooled again, faster."]}, "run_times": ["r²SCAN+rVV10 relaxation, perturbation theory with a field and Allen–Feldman sums in our DFT code (102 atoms): 778 s on 16 vCPUs (AMD EPYC)."]}